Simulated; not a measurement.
{"material": "amorphous Si₀.₈Ti₀.₂O₂ on 4H-SiC", "family": "amorphous insulators on GaN and silicon carbide", "design": {"channel": "4H-SiC", "host": "Si", "guest": "Ti", "share": 0.2, "nitrogen": 0}, "what": "one cell of amorphous Si₀.₈Ti₀.₂O₂", "formula": "Ti8O80Si32", "method": "Quenched from the melt with the learned potential PET-MAD, which also gave the vibrations, and relaxed with its cell in r²SCAN (our DFT code). The gap with vibrations is from one snapshot, so its difference from the gap at rest is noisy. A gap is at Γ. It passes over one filled level for every 20 anions, and up to as many empty ones that are spread over fewer than ten atoms. The optical permittivity is from r²SCAN in VASP.", "check_against_measurements": {"summary": "Barriers for holes were compared with 18 photoemission values from three groups, mostly of simple oxides on GaN. A change of insulator within one group's values was 0.63 eV off, against 1.03 eV for predicting no change, but among the metal oxides alone it was hardly better than predicting no change. Barriers for electrons failed the same check (1.6 eV off, no better than no change), and oxynitrides, the interface's own dipole and the other properties are unchecked.", "properties": {"barrier for holes": {"bar": "missed, with an error in a change of 0.63 eV, where 0.5 was allowed and predicting no change gives 1.03", "least_change_taken_as_resolved": "0.65 eV"}}, "failed": {"barrier for electrons": "an error in a change of 1.63 eV, against a bar of 0.50 and 1.60 for predicting no change"}}, "known_limit": "Against 12 measured cases on GaN and SiC, ten of this method's conduction edges were within about 0.8 eV, as often high as low. MgO's was about 3 eV too low, and that of an oxide of Al and Ti 1.5 eV too high. So a change in the barrier for electrons between insulators was no better than predicting none.", "caveats": ["By our own rule, a cell is partly crystallised if its cations' strongest Bragg peak is over half a perfect crystal's. Glassy ones have 0.15 to 0.4 of it, and some lie between.", "The hybrid's gaps of these glasses can miss those of real films by about 2 eV either way. Silica's is 9.9 eV against a measured 8.9 (Afanas'ev and Stesmans, 2000), and MgO's barriers on GaN are 2.3 eV for holes and 0.1 for electrons, against a measured 1.2 and 2.8 (Supardan and colleagues, 2019)."], "quench_ps": 13.8, "partly_crystallised": false, "density_g_cm3": 2.349, "optical_permittivity_zz": 2.418, "gap_ev": {"r2scan": 4.529, "hse06": 5.87, "dielectric_dependent_pbe0": 8.428, "dielectric_dependent_pbe0_with_vibrations": 7.911}, "cations": {"Si": {"anions_around": 4.0, "median_bond_angstrom": 1.619}, "Ti": {"anions_around": 4.375, "median_bond_angstrom": 1.823}}, "largest_force_left_ev_angstrom": 0.045, "structure_from_learned_potential": {"lattice_angstrom": [[12.155, 0.0, 0.0], [0.0, 12.155, 0.0], [0.0, 0.0, 12.155]], "sites_fractional": [["O", 0.015, 0.1657, 0.1156], ["Si", 0.231, 0.3261, 0.9823], ["Ti", 0.4183, 0.0684, 0.1036], ["Si", 0.44, 0.8458, 0.7043], ["O", 0.3329, 0.9642, 0.0292], ["O", 0.1128, 0.082, 0.935], ["O", 0.219, 0.6223, 0.5755], ["O", 0.7642, 0.8646, 0.6007], ["O", 0.272, 0.4449, 0.4398], ["Si", 0.0779, 0.8765, 0.2103], ["O", 0.7307, 0.4224, 0.0763], ["Si", 0.9711, 0.5011, 0.2855], ["O", 0.2275, 0.1471, 0.7647], ["O", 0.5924, 0.2889, 0.9035], ["Ti", 0.7136, 0.2978, 0.9928], ["Si", 0.7508, 0.8082, 0.4784], ["O", 0.7094, 0.965, 0.9915], ["Si", 0.1771, 0.6491, 0.228], ["O", 0.1431, 0.7614, 0.715], ["Si", 0.4021, 0.0052, 0.5183], ["O", 0.2763, 0.4487, 0.9544], ["O", 0.1073, 0.5768, 0.9392], ["O", 0.6045, 0.4962, 0.4363], ["O", 0.9702, 0.8781, 0.6588], ["O", 0.1553, 0.9213, 0.3083], ["O", 0.7805, 0.6341, 0.0506], ["Ti", 0.6819, 0.0404, 0.117], ["O", 0.4204, 0.4268, 0.1816], ["Ti", 0.4305, 0.2743, 0.1951], ["O", 0.3432, 0.0931, 0.5959], ["O", 0.4623, 0.9153, 0.5942], ["O", 0.4281, 0.6421, 0.4909], ["Si", 0.7301, 0.5075, 0.6719], ["O", 0.1012, 0.1967, 0.336], ["O", 0.7129, 0.7249, 0.8666], ["O", 0.1233, 0.8327, 0.5096], ["O", 0.1278, 0.7592, 0.1718], ["O", 0.8161, 0.9387, 0.8019], ["Si", 0.8674, 0.9615, 0.3096], ["Ti", 0.0814, 0.2648, 0.2041], ["O", 0.8562, 0.5321, 0.2247], ["O", 0.3587, 0.7421, 0.6912], ["O", 0.2219, 0.6751, 0.351], ["Si", 0.5029, 0.2003, 0.409], ["Si", 0.6107, 0.6927, 0.79], ["O", 0.9794, 0.4344, 0.8222], ["Si", 0.0347, 0.127, 0.4289], ["Si", 0.8227, 0.5163, 0.0968], ["Ti", 0.5481, 0.633, 0.4087], ["O", 0.4894, 0.2124, 0.0749], ["O", 0.8306, 0.5353, 0.5899], ["O", 0.3319, 0.2445, 0.9538], ["O", 0.4864, 0.0522, 0.9373], ["Si", 0.8512, 0.937, 0.6737], ["O", 0.0186, 0.161, 0.754], ["O", 0.5401, 0.2243, 0.2842], ["Si", 0.2439, 0.6762, 0.6939], ["Si", 0.827, 0.9392, 0.9342], ["O", 0.6563, 0.4092, 0.6246], ["O", 0.6322, 0.7541, 0.448], ["O", 0.8607, 0.0661, 0.6377], ["O", 0.7893, 0.0081, 0.2129], ["Si", 0.1208, 0.1717, 0.8375], ["Si", 0.4436, 0.6837, 0.9623], ["O", 0.4903, 0.0718, 0.4419], ["Si", 0.4165, 0.9332, 0.9295], ["Si", 0.9347, 0.1773, 0.6515], ["O", 0.448, 0.412, 0.5586], ["O", 0.3117, 0.6673, 0.9459], ["O", 0.8363, 0.708, 0.4568], ["O", 0.6541, 0.6147, 0.6915], ["O", 0.774, 0.4588, 0.7872], ["O", 0.9531, 0.8713, 0.2592], ["O", 0.998, 0.6709, 0.5853], ["O", 0.934, 0.4841, 0.0284], ["Si", 0.1774, 0.9314, 0.4383], ["Si", 0.9067, 0.6099, 0.5107], ["O", 0.8692, 0.8199, 0.9763], ["O", 0.0789, 0.9586, 0.1067], ["O", 0.5402, 0.0062, 0.1607], ["O", 0.2825, 0.5958, 0.1659], ["O", 0.3851, 0.9223, 0.8006], ["Si", 0.2352, 0.5652, 0.9063], ["O", 0.3095, 0.939, 0.4502], ["Si", 0.3209, 0.1891, 0.6827], ["Si", 0.0563, 0.7867, 0.6159], ["O", 0.1925, 0.3172, 0.1111], ["Si", 0.3399, 0.3527, 0.5071], ["O", 0.8329, 0.2887, 0.9034], ["Si", 0.0291, 0.0585, 0.0356], ["O", 0.2452, 0.5709, 0.774], ["O", 0.4311, 0.2126, 0.7547], ["O", 0.8702, 0.2891, 0.6876], ["O", 0.3415, 0.1502, 0.2023], ["Si", 0.4124, 0.5599, 0.1743], ["O", 0.713, 0.181, 0.0812], ["O", 0.2784, 0.2942, 0.6099], ["Si", 0.8676, 0.3634, 0.7987], ["O", 0.9352, 0.0603, 0.3688], ["O", 0.4711, 0.8153, 0.9658], ["O", 0.4738, 0.616, 0.2794], ["O", 0.3814, 0.2611, 0.4174], ["Ti", 0.4689, 0.2064, 0.9006], ["O", 0.7844, 0.9051, 0.395], ["O", 0.5888, 0.2696, 0.4833], ["Si", 0.5757, 0.397, 0.5226], ["O", 0.959, 0.5324, 0.415], ["O", 0.1317, 0.2904, 0.8994], ["Si", 0.9855, 0.5313, 0.9144], ["O", 0.9889, 0.2003, 0.5312], ["O", 0.4759, 0.6144, 0.0703], ["O", 0.5151, 0.6326, 0.8615], ["Ti", 0.2908, 0.5943, 0.4544], ["O", 0.5605, 0.8037, 0.7389], ["O", 0.9933, 0.3724, 0.2564], ["Si", 0.8181, 0.7023, 0.9428], ["O", 0.9125, 0.0296, 0.9798], ["O", 0.1212, 0.0426, 0.4845], ["O", 0.0762, 0.564, 0.2343], ["O", 0.911, 0.6349, 0.8755]]}, "structure_after_r2scan": {"lattice_angstrom": [[12.329, -0.378, 0.026], [-0.378, 11.996, -0.042], [0.026, -0.042, 12.256]], "sites_fractional": [["O", 0.0124, 0.1619, 0.12], ["Si", 0.2365, 0.338, 0.985], ["Ti", 0.4335, 0.0576, 0.1006], ["Si", 0.4496, 0.8423, 0.6943], ["O", 0.3481, 0.9514, 0.0209], ["O", 0.1114, 0.0797, 0.9405], ["O", 0.2064, 0.6247, 0.5736], ["O", 0.7659, 0.8606, 0.6004], ["O", 0.2641, 0.4348, 0.4611], ["Si", 0.078, 0.8766, 0.2148], ["O", 0.7366, 0.4154, 0.0802], ["Si", 0.9651, 0.5005, 0.2844], ["O", 0.2325, 0.118, 0.7709], ["O", 0.605, 0.2923, 0.9028], ["Ti", 0.7227, 0.2912, 0.995], ["Si", 0.7499, 0.8044, 0.4786], ["O", 0.7093, 0.9585, 0.99], ["Si", 0.1775, 0.6497, 0.2318], ["O", 0.1418, 0.7736, 0.7051], ["Si", 0.4049, 0.0037, 0.5191], ["O", 0.2662, 0.4665, 0.9535], ["O", 0.1061, 0.5988, 0.9439], ["O", 0.5947, 0.4983, 0.4452], ["O", 0.9685, 0.8794, 0.6634], ["O", 0.1593, 0.9309, 0.3069], ["O", 0.7767, 0.63, 0.045], ["Ti", 0.6938, 0.0307, 0.1194], ["O", 0.4048, 0.4319, 0.1676], ["Ti", 0.4154, 0.2766, 0.1632], ["O", 0.3671, 0.0915, 0.6085], ["O", 0.4717, 0.9131, 0.584], ["O", 0.4203, 0.6345, 0.4958], ["Si", 0.7289, 0.4952, 0.6719], ["O", 0.1023, 0.2129, 0.3338], ["O", 0.7118, 0.7191, 0.861], ["O", 0.1054, 0.8415, 0.5015], ["O", 0.1267, 0.7592, 0.1804], ["O", 0.8142, 0.9393, 0.8004], ["Si", 0.8739, 0.9578, 0.3113], ["Ti", 0.0722, 0.2733, 0.2026], ["O", 0.8584, 0.5416, 0.2223], ["O", 0.3535, 0.7463, 0.6835], ["O", 0.2242, 0.6708, 0.3538], ["Si", 0.4791, 0.205, 0.4005], ["Si", 0.609, 0.6827, 0.7855], ["O", 0.9857, 0.4411, 0.8287], ["Si", 0.0426, 0.1353, 0.4278], ["Si", 0.8247, 0.5194, 0.0965], ["Ti", 0.5379, 0.6303, 0.4121], ["O", 0.5077, 0.2055, 0.0739], ["O", 0.8238, 0.5279, 0.5857], ["O", 0.3522, 0.279, 0.9867], ["O", 0.4951, 0.0588, 0.9362], ["Si", 0.8528, 0.9358, 0.6742], ["O", 0.0313, 0.1582, 0.7516], ["O", 0.5019, 0.2464, 0.2781], ["Si", 0.2346, 0.6847, 0.6886], ["Si", 0.8247, 0.9383, 0.9316], ["O", 0.6518, 0.3942, 0.6243], ["O", 0.6286, 0.7521, 0.451], ["O", 0.8684, 0.0656, 0.6367], ["O", 0.803, 0.9996, 0.2106], ["Si", 0.1302, 0.161, 0.8373], ["Si", 0.4482, 0.6885, 0.9594], ["O", 0.4762, 0.0718, 0.426], ["Si", 0.4325, 0.9323, 0.9209], ["Si", 0.948, 0.1778, 0.6523], ["O", 0.4437, 0.4025, 0.5699], ["O", 0.3173, 0.6822, 0.9412], ["O", 0.8286, 0.7032, 0.457], ["O", 0.6523, 0.5976, 0.6952], ["O", 0.781, 0.45, 0.7824], ["O", 0.9568, 0.8656, 0.2688], ["O", 0.9895, 0.6725, 0.5843], ["O", 0.9353, 0.4939, 0.0301], ["Si", 0.1749, 0.9394, 0.4374], ["Si", 0.8991, 0.6082, 0.5081], ["O", 0.8661, 0.8206, 0.9723], ["O", 0.0709, 0.9543, 0.1086], ["O", 0.5521, 0.0028, 0.1636], ["O", 0.2797, 0.605, 0.1643], ["O", 0.408, 0.9227, 0.7923], ["Si", 0.2297, 0.5824, 0.9059], ["O", 0.3022, 0.9356, 0.4641], ["Si", 0.324, 0.179, 0.6946], ["Si", 0.05, 0.7923, 0.6128], ["O", 0.1824, 0.3262, 0.1074], ["Si", 0.331, 0.3428, 0.5234], ["O", 0.8394, 0.2878, 0.9048], ["Si", 0.0265, 0.0552, 0.0389], ["O", 0.2298, 0.5841, 0.7745], ["O", 0.4231, 0.2213, 0.7747], ["O", 0.8867, 0.2872, 0.6917], ["O", 0.3381, 0.1405, 0.1753], ["Si", 0.4048, 0.5663, 0.1716], ["O", 0.7242, 0.1741, 0.084], ["O", 0.2728, 0.2807, 0.6278], ["Si", 0.8758, 0.3635, 0.7999], ["O", 0.9437, 0.0605, 0.3705], ["O", 0.4917, 0.8197, 0.9556], ["O", 0.4674, 0.6131, 0.2815], ["O", 0.3608, 0.2489, 0.4341], ["Ti", 0.4765, 0.2177, 0.9121], ["O", 0.7869, 0.9025, 0.3955], ["O", 0.5736, 0.2702, 0.4717], ["Si", 0.5669, 0.3926, 0.5261], ["O", 0.9515, 0.5334, 0.4124], ["O", 0.1579, 0.2844, 0.8897], ["Si", 0.9869, 0.5431, 0.9171], ["O", 0.0005, 0.2049, 0.5327], ["O", 0.4721, 0.6263, 0.0715], ["O", 0.5119, 0.6268, 0.8614], ["Ti", 0.2822, 0.5876, 0.4593], ["O", 0.5622, 0.7885, 0.7245], ["O", 0.9741, 0.3691, 0.2532], ["Si", 0.8144, 0.6996, 0.9373], ["O", 0.9113, 0.0317, 0.9791], ["O", 0.1319, 0.0571, 0.4785], ["O", 0.0783, 0.5561, 0.2374], ["O", 0.909, 0.6372, 0.8736]]}, "run_times": ["r²SCAN and HSE06 on the channel's crystal in our DFT code (8 atoms): 8 s on 16 vCPUs (Intel Xeon).", "melt, quench and vibrations of the glass with PET-MAD, 6 runs (120 atoms): 1,881 to 2,859 s each on 4 vCPUs (AMD EPYC).", "r²SCAN relaxation of the glass in our DFT code, 6 runs (120 atoms): 203 to 392 s each on 16 vCPUs (AMD EPYC).", "levels of the glass in our DFT code, once with HSE06 and twice with dielectric-dependent PBE0, 6 runs (120 atoms): 291 to 526 s each on 16 vCPUs (AMD EPYC, Intel Xeon).", "melt and quench of the insulator on the channel with PET-MAD, 10 runs (285 atoms): 1,170 to 2,251 s each on 16 vCPUs (AMD EPYC).", "r²SCAN relaxation of the stack in our DFT code, 10 runs (381 atoms): 179 to 262 s each on 16 vCPUs (AMD EPYC, Intel Xeon)."]}